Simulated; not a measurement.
{"formula": "CsHgScSe3", "space_group": "Cmcm", "property": "effective masses", "method": {"name": "r²SCAN+rVV10 without spin–orbit coupling or phonons, as the bare bands' conductivity masses, averaged over each edge's carriers at 300 K", "program": "The DFT code and BoltzTraP2 26.3.1", "known_error": "In our tests against HSE06 with spin–orbit coupling, r²SCAN's mean masses were 8% off for the electrons of 12 semiconductors and 13% off for the holes of nine, which were mostly too light."}, "notes": ["A carrier's mass is the harmonic mean over directions.", "The distance to the next band is the least at one k-point, among the states within 0.1 eV of the edge.", "Spin–orbit coupling on its heavy atoms can change the masses markedly.", "The remaining notes are on the crystal's structure and ground state.", "The gap in r²SCAN+rVV10 is typically 20 to 30% too narrow, by our tests."], "structure": {"cell": {"a": 4.077, "b": 15.929, "c": 10.739}, "sites": [["Cs", "4c", 0, 0.2551, 0.25], ["Hg", "4c", 0, 0.5521, 0.25], ["Sc", "4a", 0, 0, 0], ["Se", "4c", 0, 0.9417, 0.25], ["Se", "8f", 0, 0.3838, 0.5308]], "relaxed_in": "r²SCAN+rVV10", "starting_structure": "a calculated one from the Alexandria database"}, "values": {"electron_mass_mₑ": 1.0, "electron_masses_by_direction_mₑ": {"along a": 0.47, "along c": 2.4, "along b": 3.0}, "electron_density_of_states_mass_mₑ": 1.1, "effective_density_of_conduction_states_at_300_K_per_cm3": 3e+19, "conduction_bottom_at": "Γ", "distance_to_the_next_conduction_band_eV": 0.0, "hole_mass_mₑ": 0.58, "hole_masses_by_direction_mₑ": {"along a": 0.25, "along c": 1.0, "along b": 10}, "hole_density_of_states_mass_mₑ": 1.1, "effective_density_of_valence_states_at_300_K_per_cm3": 2.9e+19, "valence_top_at": "Γ", "distance_to_the_next_valence_band_eV": 0.08}, "ground_state": {"method": "r²SCAN+rVV10", "program": "dft", "energy_above_hull_meV_per_atom": 40, "magnetic_order": "none"}, "run_times": {"this_property": ["r²SCAN+rVV10 single point with band energies, 6 runs (12 atoms, 48 k-points): from 11 s (bands at 34 k-points) to 33 s (bands at 320 k-points) on 16 vCPUs, summing to 2.2 min.", "BoltzTraP2, band interpolation and Boltzmann transport (12 atoms, 7 bands, 697 irreducible k-points): 12 s on 4 vCPUs (Intel Xeon).", "Together these used 37 vCPU-minutes."]}}